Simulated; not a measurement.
{"formula": "As2Se3", "space_group": "Pnma", "property": "point defect", "of": {"defect": "interstitial As"}, "method": {"name": "HSE06 supercell at one k-point, with the atoms held where r²SCAN+rVV10 left them after a search in PBEsol, and corrected for its size", "program": "VASP 6.6.1, with our DFT code for the band gap and the permittivities, and pydefect 0.10.1 for the correction", "known_error": "This sort of defect wasn't checked systematically, but donors' levels deeper than 0.1 eV were 0.3 eV from measured ones on average, and anion vacancies' 0.5 eV."}, "notes": ["Charges from +3 to +1 were calculated, in a supercell of 60 atoms whose images lie 11.1 Å apart. There, at one mean-value k-point, away from Γ, VASP relaxed 14 defect structures with PBEsol, and then, with r²SCAN+rVV10, the best at each charge that the defect held. A relaxation stops, often at its first step in the second functional, once it is predicted to gain under 4 meV more in the first or 8 meV in the second, and that gain is counted. One that runs out of steps may have up to 50 meV left. The size correction (after Kumagai and Oba) uses a static permittivity of 10 to over 200 by axis.", "Only its likeliest places were calculated, so a lower one may have been missed. Only the nearest neighbours are listed, so longer bonds may be left out."], "caution": "Some of these results are doubtful; see the notes after them.", "structure": {"cell": {"a": 11.735, "b": 3.711, "c": 11.447}, "sites": [["As", "4c", 0.0521, 0.25, 0.1738], ["As", "4c", 0.3696, 0.25, 0.9599], ["Se", "4c", 0.0564, 0.25, 0.6239], ["Se", "4c", 0.2081, 0.25, 0.313], ["Se", "4c", 0.3675, 0.25, 0.5557]], "relaxed_in": "r²SCAN+rVV10", "starting_structure": "a calculated one from the Open Quantum Materials Database"}, "values": {"host_band_gap_eV": 1.28, "stable_charges": null, "transition_levels": [{"charges": "+3/+1", "above_valence_band_eV": 1.01, "below_conduction_band_eV": 0.27}, {"charges": "+1/0", "above_valence_band_eV": null, "below_conduction_band_eV": null}]}, "ground_state": {"method": "r²SCAN+rVV10", "program": "our DFT code", "energy_above_hull_meV_per_atom": 34, "magnetic_order": "none"}, "notes_on_the_results": {"notes": ["The perfect crystal gains by a distortion that a defect or a carrier set off in another calculation, so it is probably unstable at 0 K, and these numbers are for the undistorted form.", "VASP then ran HSE06 on two of the defect's structures and on the perfect cell, with the atoms held. Those are the states that were stable in r²SCAN or might become so, and the hybrid hasn't tested any other charge. The valence-band top is the perfect cell's highest level, moved by r²SCAN's step from its k-point to the true top, and the gap of 1.3 eV is HSE06's by our DFT code.", "The study in r²SCAN has these doubts. No charge more negative than +1 was calculated. The defect may rearrange again to take more carriers, so which of those are stable isn't known. The hybrid ran only on its structures, so a level beside a charge of 0 isn't settled here either.", "As the Fermi level rises through the gap, the defect's charge seems to go from +3 to +1, then 0. (+3/+1) lies 1.01 eV above the valence-band top and 0.27 eV below the conduction-band bottom. It takes more than one electron at once (negative U), and there the charge +2 lies 0.25 eV higher by a hydrogen-like estimate. (+1/0) is shallow: no supercell had that charge, and a hydrogen-like model with a calculated band mass of 0.32 free-electron masses binds it by under 0.01 eV. No negative state was found to be stable in the gap.", "Counting from the valence-band top, the study from r²SCAN+rVV10's energies, in the same gap, has (+3/+1) at 0.86 eV; (+1/0) shallow, under 0.01 eV from the conduction-band bottom by a hydrogen-like model. Not all of that study's levels are settled.", "At a charge of +3, it has 5 Se at 2.54 to 2.85 Å and 1 As at 2.55 Å, and one As atom has moved 0.8 Å away from it. At a charge of +1, it has 2 Se at 2.43 Å and 1 As at 2.46 Å, and one As atom has moved 1.0 Å away from it.", "At a charge of +3 and +1 at least one starting structure didn't settle, or rearranged the whole cell, and is left out. No run was made at a charge of 0, so a deeper state there isn't ruled out. No run was made at a negative charge, since the search stops where PBEsol shows no level of the defect's own for more electrons, so such a state isn't ruled out. The search stops at a charge of +3, though the defect has more electrons to lose. So a level may be missing where the Fermi level is low.", "The remaining notes are on the crystal's structure and ground state.", "The crystal lies 34 meV per atom above another structure of this formula, a measured one (COD 9011471) in space group P2_1/c, whose strongest bonds, judged by their lengths, form layers.", "At its size, the gap in r²SCAN+rVV10 is typically 20 to 40% too narrow, by our tests, and can be under half the real one."]}, "run_times": {"this_property": ["Our DFT code, r²SCAN single point, 2 runs (20 atoms): 15 s (16 k-points) and 38 s (90 k-points) on 4 vCPUs (AMD EPYC).", "Our DFT code, r²SCAN single point with band energies, 3 runs (20 atoms, 48 k-points): from 15 s (bands at 15 k-points) to 61 s (bands at 89 k-points) on 16 vCPUs, summing to 93 s.", "Our DFT code, r²SCAN single point with band energies (20 atoms, 48 k-points, bands at 4 k-points): 29 s on 4 vCPUs (AMD EPYC).", "Our DFT code, HSE06 single point with band energies (20 atoms, 32 k-points, bands at 4 k-points): 4.0 min on 32 vCPUs (AMD EPYC).", "Our DFT code, r²SCAN DFPT Γ-point phonons, permittivity and Born charges with their ground state (20 atoms, 48 k-points, 400-point k-mesh for the field's response in a reduced basis): 48 min on 16 vCPUs (AMD EPYC).", "Our DFT code, r²SCAN DFPT permittivity and Born charges with their ground state (20 atoms, 180 k-points, further k-points of its own for the field's response): 6.8 min on 16 vCPUs (AMD EPYC).", "Our DFT code, r²SCAN DFPT Γ-point phonons with their ground state (20 atoms, 180 k-points): 4.2 min on 16 vCPUs (AMD EPYC).", "pydefect, finite-size charge corrections, 18 runs: 2 to 5 s each on 4 vCPUs (Intel Xeon), summing to 55 s.", "Its runs, timed or not, include those on the perfect crystal, and the semilocal search for the defect's structures."]}}